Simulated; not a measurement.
{"formula": "La2NiIr4Ga3", "space_group": "P-4m2", "property": "magnetocrystalline anisotropy and orbital moments", "method": {"name": "r²SCAN with spin–orbit coupling, in the projected form, by second variation, summed by tetrahedra", "program": "dft", "known_error": "On 20 ferromagnetic metals in our tests, given their measured structures and orders, it had the measured easy direction for 16 and the anisotropy constant within a factor of two for 10, but another order can reverse its sign. r²SCAN has no unique form for spins that can tilt. On 60 random magnets with small cells, in the DFT code but with smearing, older PAW data and coarser k-meshes, the spin–orbit part in its multicollinear form, which we trust less, differed from the projected form's by a median of 21%, and had the other sign for 6. In the projected form, second variation came within 10% of self-consistent runs for 56 of the 58 of those that had both."}, "notes": ["With so heavy an element, second variation can be a third off a self-consistent result.", "The anisotropy is for 0 K, and includes the dipolar energy. We haven't tested the orbital moments against measurements.", "An element's sites are numbered as they come in the structure.", "The remaining notes are on the crystal's structure and ground state.", "r²SCAN can give a metal moments that are too large, or that the real one lacks, and can choose the wrong order."], "caution": "The crystal's structure or ground state is in some doubt; see the notes after the results.", "values": {"anisotropy_constant_MJ_per_m3": -0.57, "anisotropy_energy_meV_per_magnetic_atom": -0.65, "easy_plane_at_right_angles_to": "c", "direction_is_clear_of_the_k_point_error": true, "spin_magnetisation_T": 0.06, "orbital_moments_μB": {"spins along c": {"Ni": 0.047, "Ir3": 0.035}, "spins along a": {"Ni": 0.062, "Ir3": 0.049}}}, "structure": {"cell": {"a": 4.245, "c": 10.249}, "sites": [["La", "2g", 0, 0.5, 0.252], ["Ni", "1a", 0, 0, 0], ["Ir", "1c", 0.5, 0.5, 0.5], ["Ir", "1d", 0, 0, 0.5], ["Ir", "2g", 0, 0.5, 0.8701], ["Ga", "1b", 0.5, 0.5, 0], ["Ga", "2g", 0, 0.5, 0.6267]], "relaxed_in": "r²SCAN", "starting_structure": "a calculated one from the Alexandria database"}, "ground_state": {"method": "r²SCAN", "program": "dft", "energy_above_hull_meV_per_atom": 66, "magnetic_order": "ferromagnetic", "kind_of_order_is_decided_in_this_method": false}, "notes_on_the_results": {"notes": ["Spin–orbit coupling is added to the collinear state by second variation. In r²SCAN the spin moments within atomic spheres are Ni 0.74, Ir3 0.16 μB.", "The spins lie in the plane at right angles to c. Along c they cost 0.65 meV per magnetic atom more, so K = −0.57 MJ/m³, to within about 0.09 from the k-points and how they are summed.", "In meV per magnetic atom, the energy along a less that along c is made of −0.55 from spin–orbit coupling in second variation with smearing, −0.10 from removing the smearing and +0.00 from the dipolar fields between the atoms (without a sample's shape). Half the change in each element's spin–orbit energy is La +0.03, Ni +0.09, Ir −0.96, Ga +0.03. That splits what two elements cause together equally between them, and would add up to the first part if second order were exact. Here the shares add up to −0.82, which is far from it, so they are at best a rough guide to which element causes the anisotropy.", "Orbital moments are means over a site's atoms, projected on orthogonalised (Löwdin) atomic orbitals, in second variation, and positive where parallel to the atom's spin.", "The anisotropy field 2|K|/M would be 22.7 T, but no field, magnetic hardness or energy product is given as a value where μ₀M is under 0.2 T.", "The dipolar part is summed over the spin density of the run without spin–orbit coupling. It leaves out each atom's field on itself, taking an atom to be all the points that lie nearest to it.", "In its projected form, r²SCAN sees the spin density only along the direction that is being tested, so a tilt of the spins away from that direction has no exchange field.", "The finest k-mesh has 5,832 points. The directions' energies are summed on it by tetrahedra, which have no smearing but converge more slowly with the k-mesh. The density, the spin and orbital moments and the elements' shares have a Gaussian smearing of 0.1 eV. The PAW data and the cutoff, of 627 eV, are the defaults of the DFT code.", "The remaining notes are on the crystal's structure and ground state.", "The magnetic order is undecided, since the lowest states are too close to rank with confidence."]}, "run_times": {"this_property": ["r²SCAN single point (10 atoms, 216 k-points, spin-polarised): 70 s on 4 vCPUs (Intel Xeon).", "NumPy and SciPy, dipolar sum over the spin density: 10 s on 4 vCPUs (Intel Xeon).", "r²SCAN single point with force-theorem magnetic anisotropy, continued from the converged state, 2 runs (10 atoms, 216 k-points, spin-polarised): 7.8 min (1,728-point k-mesh for the non-self-consistent bands) and 16 min (5,832-point k-mesh for the non-self-consistent bands) on 4 vCPUs (Intel Xeon).", "Together these used 1.7 vCPU-hours."]}}